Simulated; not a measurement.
{"material": "NaNbO₃/YSc₀.₂₅In₀.₇₅O₃ on NaNbO₃(001)", "family": "junctions of perovskite oxides", "design": {"substrate": "NaNbO3", "face": "001", "first": "NaNbO3", "second": "YSc0.25In0.75O3"}, "junction": "NaNbO₃/YSc₀.₂₅In₀.₇₅O₃ on NaNbO₃(001)", "structure": "perovskite", "substrate": "NaNbO₃", "face": "(001)", "method": {"program": "dft", "version": "0.2.0 for most permittivities and relaxations of superlattices", "settings": "PAW at 520 eV. Each layer is relaxed in r²SCAN as a strained bulk crystal. Its band edges are those of a dielectric-dependent hybrid, which is PBE0 with its share of exact exchange set once to the inverse of the layer's electronic permittivity in r²SCAN. r²SCAN adds the shifts from a finer k-mesh and from spin–orbit coupling. The potentials at the atoms of an r²SCAN superlattice line up the two layers, whose middles are held while the interfaces relax, and the barriers are the mean of its two interfaces'."}, "check_against_measurements": {"summary": "The barrier for holes was compared with five measured junctions (Schafranek et al., 2011; Treske et al., 2015; Baniecki et al., 2017; Kim et al., 2019; Hoffmann et al., 2026), which are too few for a verdict. Two of the five are photoemission values that their authors think 0.3 and 0.4 eV too small, and two more junctions were left out since laboratories disagree. Its mean error was 0.58 eV in a value, more than the measured values' mean size of 0.34 eV, and 0.43 eV in a change between two junctions, which beats predicting no change (0.73 eV) only through one of the five. Two barriers calculated as 1.1 eV were measured as 0.16 and 0.30 eV, and one calculated as −0.54 eV as 0.15 eV. HSE06, which hadn't been chosen beforehand, did better on the same five, with 0.37 eV in a value and 0.16 eV in a change. The barrier for electrons did worse than predicting no change, with a mean error of 1.2 eV on six junctions, whose values were derived from valence offsets and gaps, or from tunnelling fits that their authors call underestimates (Kim et al., 2017 and 2019; Cho et al., 2021). Alloys and the gaps are unchecked.", "properties": {"barrier for holes": {"bar": "missed, with too few cases, an error in a change of 0.43 eV, against a bar of 0.35 and 0.73 for predicting no change, and an error in a value of 0.58 eV, against a bar of 0.17", "least_change_taken_as_resolved": "0.75 eV"}}, "failed": {"barrier for electrons": "an error in a change of 0.83 eV, against a bar of 0.13 and 0.27 for predicting no change"}}, "warnings": "An alloy is one small ordered cell, the interfaces are undoped, and the atoms don't vibrate. Whether a layer could be grown, or would relax its strain, separate or take another structure, is untested. Each bulk layer keeps a centre of inversion, so a ferroelectric is calculated unpolarised. The superlattice's free planes can polarise. In five junctions with a titanate, barring their moves in the plane changed the r²SCAN line-up by up to 0.05 eV. Relaxed in the DFT code's r²SCAN, eleven alloys' lattice constants lay from 0.1% below to 0.8% above the interpolated ones, so an alloy's strains can be out by that much. Two B cations in equal amounts are in rock-salt order, whose gap may be far from a random alloy's. The layers share an AO plane at one interface and a BO₂ plane at the other, and the barriers are the mean of the two. Those planes leave no charge even where the cations' valences differ, so any electron gas is left out.", "definitions": "The barrier for electrons is the second layer's conduction edge less the first's, and that for holes is the first's valence edge less the second's. Of the four methods, the last is the result, and the only one that the check against measurements speaks of. The substrate only sets the lattice in the plane. Strain is positive under tension, against a lattice that in an alloy is interpolated linearly between calculated ones.", "barriers_from_the_first_layer_into_the_second_eV": {"r²SCAN": {"electrons": 2.287, "holes": -0.781}, "HSE06": {"electrons": 2.275, "holes": -0.783}, "dielectric-dependent hybrid": {"electrons": 2.401, "holes": -0.44}, "that hybrid with spin–orbit coupling": {"electrons": 2.422, "holes": -0.442}}, "calculated_alignment": "staggered (type II)", "layers": [{"material": "NaNbO₃", "is_an_ordered_model_of_an_alloy": false, "strains_along_the_cell_vectors_in_the_plane_percent": [0.0, 0.0], "principal_strains_in_the_plane_percent": [0.0, 0.0], "strain_along_the_growth_percent": 0.15, "mean_bonds_A": {"Nb–O": 1.984}, "mean_B_O_B_angles_degrees": {"in the plane": 156.2, "across the plane": 157.5}, "electronic_permittivity_r2scan": 5.57, "share_of_exact_exchange": 0.18, "orbitals_of_the_edges_r2scan": {"valence": {"O 2p": 0.995}, "conduction": {"O 2p": 0.02, "Nb 4d": 0.98}}, "gap_eV": {"r²SCAN": 2.491, "HSE06": 3.401, "dielectric-dependent hybrid": 3.551, "that hybrid with spin–orbit coupling": 3.531}, "structure_before_relaxing_A": {"symbols": ["O", "O", "O", "O", "O", "O", "O", "O", "O", "O", "O", "O", "Nb", "Nb", "Nb", "Nb", "Na", "Na", "Na", "Na"], "cell": [[5.492, 0.0, 0.0], [0.0, 5.492, 0.0], [0.0, 0.0, 7.767]], "positions": [[1.2357, 1.5103, -0.194172], [3.9817, 1.2357, 0.194172], [1.5103, 4.2563, -0.194172], [4.2563, 3.9817, 0.194172], [0.274605, 0.0, 1.94175], [2.471395, 2.746, 1.94175], [1.2357, 1.5103, 4.077672], [3.9817, 1.2357, 3.689328], [1.5103, 4.2563, 4.077672], [4.2563, 3.9817, 3.689328], [-0.274605, 0.0, 5.82525], [3.020605, 2.746, 5.82525], [0.0, 0.0, 0.0], [2.746, 2.746, 0.0], [0.0, 0.0, 3.8835], [2.746, 2.746, 3.8835], [2.746, 0.0, 1.94175], [0.0, 2.746, 1.94175], [2.746, 0.0, 5.82525], [0.0, 2.746, 5.82525]]}, "structure_after_relaxing_A": {"symbols": ["O", "O", "O", "O", "O", "O", "O", "O", "O", "O", "O", "O", "Nb", "Nb", "Nb", "Nb", "Na", "Na", "Na", "Na"], "cell": [[5.492, 0.0, 0.0], [0.0, 5.492, 0.0], [0.0, 0.0, 7.778423]], "positions": [[1.157296, 1.586219, 7.504039], [3.903296, 1.159781, 0.274384], [1.588704, 4.332219, 7.504039], [4.334704, 3.905781, 0.274384], [0.378825, 0.0788, 1.944606], [2.367175, 2.8248, 1.944606], [1.157296, 1.586219, 4.163596], [3.903296, 1.159781, 3.614827], [1.588704, 4.332219, 4.163596], [4.334704, 3.905781, 3.614827], [5.113175, -0.0788, 5.833817], [3.124825, 2.6672, 5.833817], [0.0, 0.0, 0.0], [2.746, 2.746, 0.0], [0.0, 0.0, 3.889212], [2.746, 2.746, 3.889212], [2.76363, -0.13795, 1.944606], [-0.01763, 2.60805, 1.944606], [2.72837, 0.13795, 5.833817], [0.01763, 2.88395, 5.833817]]}}, {"material": "YSc₀.₂₅In₀.₇₅O₃", "is_an_ordered_model_of_an_alloy": true, "strains_along_the_cell_vectors_in_the_plane_percent": [-2.8, -2.8], "principal_strains_in_the_plane_percent": [-2.8, -2.8], "strain_along_the_growth_percent": 4.39, "mean_bonds_A": {"In–O": 2.154, "Sc–O": 2.095}, "mean_B_O_B_angles_degrees": {"in the plane": 136.9, "across the plane": 136.8}, "electronic_permittivity_r2scan": 4.2, "share_of_exact_exchange": 0.238, "orbitals_of_the_edges_r2scan": {"valence": {"O 2p": 0.922, "In 4d": 0.058, "Y 4d": 0.017}, "conduction": {"O 2s": 0.266, "O 2p": 0.125, "In 5s": 0.305, "Sc 4s": 0.027, "Y 4s": 0.011, "Y 5s": 0.244, "Y 4d": 0.015}}, "gap_eV": {"r²SCAN": 3.997, "HSE06": 4.893, "dielectric-dependent hybrid": 5.512, "that hybrid with spin–orbit coupling": 5.511}, "structure_before_relaxing_A": {"symbols": ["O", "O", "O", "O", "O", "O", "O", "O", "O", "O", "O", "O", "In", "In", "In", "Sc", "Y", "Y", "Y", "Y"], "cell": [[5.492, 0.0, 0.0], [0.0, 5.492, 0.0], [0.0, 0.0, 8.128153]], "positions": [[1.2357, 1.5103, -0.203186], [3.9817, 1.2357, 0.203186], [1.5103, 4.2563, -0.203186], [4.2563, 3.9817, 0.203186], [0.274624, 0.0, 2.032038], [2.471376, 2.746, 2.032038], [1.2357, 1.5103, 4.267263], [3.9817, 1.2357, 3.86089], [1.5103, 4.2563, 4.267263], [4.2563, 3.9817, 3.86089], [-0.274624, 0.0, 6.096115], [3.020624, 2.746, 6.096115], [0.0, 0.0, 0.0], [2.746, 2.746, 0.0], [0.0, 0.0, 4.064077], [2.746, 2.746, 4.064077], [2.746, 0.0, 2.032038], [0.0, 2.746, 2.032038], [2.746, 0.0, 6.096115], [0.0, 2.746, 6.096115]]}, "structure_after_relaxing_A": {"symbols": ["O", "O", "O", "O", "O", "O", "O", "O", "O", "O", "O", "O", "In", "In", "In", "Sc", "Y", "Y", "Y", "Y"], "cell": [[5.492, 0.0, 0.0], [0.0, 5.492, 0.0], [-0.005024, 0.007747, 8.341578]], "positions": [[1.076695, 1.665429, 7.643785], [3.820141, 1.088617, 0.67456], [1.666835, 4.411129, 7.667018], [4.410281, 3.834318, 0.697793], [0.760256, 0.339426, 2.082157], [1.997139, 3.077487, 2.14132], [1.094395, 1.689573, 4.759915], [3.795493, 1.101276, 3.556214], [1.691483, 4.398471, 4.785364], [4.392581, 3.810173, 3.581662], [4.726719, -0.331679, 6.25942], [3.489837, 2.42226, 6.200257], [0.0, -0.0, -0.0], [2.746, 2.746, -0.0], [-0.002512, 0.003873, 4.170789], [2.743488, 2.749873, 4.170789], [2.877138, -0.317407, 2.115074], [-0.133924, 2.432012, 2.133068], [2.609838, 0.325154, 6.226503], [0.128899, 3.067734, 6.20851]]}}], "superlattice": {"thicknesses_A": {"NaNbO₃": 21.4, "YSc₀.₂₅In₀.₇₅O₃": 27.1}, "atoms_held": [1, 3, 6, 8, 11, 14, 17, 20, 23, 26, 29, 31, 34, 36, 39, 42, 45, 48, 51, 53, 56, 59, 63, 66, 70, 73, 76, 79, 82, 85, 89, 92, 95, 98, 102, 105, 108, 111, 115, 118], "structure_before_relaxing_A": {"symbols": ["O", "O", "O", "O", "O", "O", "O", "O", "O", "O", "O", "O", "O", "O", "O", "O", "O", "O", "O", "O", "O", "O", "O", "O", "O", "O", "O", "O", "O", "O", "O", "O", "O", "Nb", "Nb", "Nb", "Nb", "Nb", "Nb", "Nb", "Nb", "Nb", "Nb", "Nb", "Na", "Na", "Na", "Na", "Na", "Na", "Na", "Na", "Na", "Na", "Na", "O", "O", "O", "O", "O", "O", "O", "O", "O", "O", "O", "O", "O", "O", "O", "O", "O", "O", "O", "O", "O", "O", "O", "O", "O", "O", "O", "O", "O", "O", "O", "O", "O", "O", "O", "O", "O", "O", "O", "In", "In", "In", "In", "In", "In", "In", "In", "In", "In", "Sc", "Sc", "Sc", "Y", "Y", "Y", "Y", "Y", "Y", "Y", "Y", "Y", "Y", "Y", "Y", "Y"], "cell": [[5.492, 0.0, 0.0], [0.0, 5.492, 0.0], [-0.016328, 0.025178, 48.500792]], "positions": [[1.140968, 1.611397, 48.226408], [1.157296, 1.586219, 7.504039], [1.157296, 1.586219, 15.282462], [3.903296, 1.159781, 8.052807], [3.903296, 1.159781, 15.83123], [1.572376, 4.357397, 48.226408], [1.588704, 4.332219, 7.504039], [1.588704, 4.332219, 15.282462], [4.334704, 3.905781, 8.052807], [4.334704, 3.905781, 15.83123], [0.378825, 0.0788, 1.944606], [0.378825, 0.0788, 9.723029], [0.378825, 0.0788, 17.501452], [2.367175, 2.8248, 1.944606], [2.367175, 2.8248, 9.723029], [2.367175, 2.8248, 17.501452], [1.157296, 1.586219, 4.163596], [1.157296, 1.586219, 11.942019], [1.157296, 1.586219, 19.720442], [3.903296, 1.159781, 3.614827], [3.903296, 1.159781, 11.39325], [3.903296, 1.159781, 19.171673], [1.588704, 4.332219, 4.163596], [1.588704, 4.332219, 11.942019], [1.588704, 4.332219, 19.720442], [4.334704, 3.905781, 3.614827], [4.334704, 3.905781, 11.39325], [4.334704, 3.905781, 19.171673], [5.113175, 5.4132, 5.833817], [5.113175, 5.4132, 13.61224], [3.124825, 2.6672, 5.833817], [3.124825, 2.6672, 13.61224], [3.124825, 2.6672, 21.390663], [-0.0, -0.0, -0.0], [-0.0, 5.492, 7.778423], [-0.0, 5.492, 15.556846], [2.746, 2.746, 7.778423], [2.746, 2.746, 15.556846], [-0.0, 5.492, 3.889212], [-0.0, 5.492, 11.667635], [-0.0, 5.492, 19.446058], [2.746, 2.746, 3.889212], [2.746, 2.746, 11.667635], [2.746, 2.746, 19.446058], [2.76363, 5.35405, 1.944606], [2.76363, 5.35405, 9.723029], [2.76363, 5.35405, 17.501452], [5.47437, 2.60805, 1.944606], [5.47437, 2.60805, 9.723029], [5.47437, 2.60805, 17.501452], [2.72837, 0.13795, 5.833817], [2.72837, 0.13795, 13.61224], [0.01763, 2.88395, 5.833817], [0.01763, 2.88395, 13.61224], [0.01763, 2.88395, 21.390663], [1.080463, 1.659619, 22.778265], [1.075439, 1.667366, 31.119843], [1.070415, 1.675113, 39.461421], [3.818885, 1.090554, 24.150618], [3.813861, 1.098301, 32.492196], [3.808837, 1.106048, 40.833774], [3.820141, 1.088617, 0.67456], [1.670603, 4.405319, 22.801498], [1.665579, 4.413066, 31.143076], [1.660555, 4.420813, 39.484654], [4.409025, 3.836255, 24.173851], [4.404001, 3.844002, 32.515429], [4.398977, 3.851749, 40.857007], [4.410281, 3.834318, 0.697793], [0.759, 0.341363, 25.558215], [0.753976, 0.34911, 33.899793], [0.748952, 0.356857, 42.241371], [1.995883, 3.079424, 25.617378], [1.990859, 3.087171, 33.958956], [1.985835, 3.094918, 42.300534], [1.093139, 1.69151, 28.235973], [1.088115, 1.699257, 36.577551], [1.083091, 1.707004, 44.919129], [3.794237, 1.103213, 27.032272], [3.789213, 1.11096, 35.37385], [3.784189, 1.118707, 43.715428], [1.690227, 4.400408, 28.261422], [1.685203, 4.408155, 36.603], [1.680179, 4.415902, 44.944578], [4.391325, 3.81211, 27.05772], [4.386301, 3.819857, 35.399298], [4.381277, 3.827604, 43.740876], [4.730487, 5.154511, 21.3939], [4.725463, 5.162258, 29.735478], [4.720439, 5.170005, 38.077056], [4.715415, 5.177752, 46.418634], [3.488581, 2.424197, 29.676315], [3.483557, 2.431944, 38.017893], [3.478533, 2.439691, 46.359471], [-0.001256, 5.493937, 23.476058], [-0.00628, 5.501684, 31.817636], [-0.011304, 5.509431, 40.159214], [2.744744, 2.747937, 23.476058], [2.73972, 2.755684, 31.817636], [2.734696, 2.763431, 40.159214], [2.746, 2.746, 0.0], [-0.003768, 5.49781, 27.646847], [-0.008792, 5.505557, 35.988425], [-0.013816, 5.513304, 44.330003], [2.742232, 2.75181, 27.646847], [2.737208, 2.759557, 35.988425], [2.732184, 2.767304, 44.330003], [2.875882, 5.17653, 25.591132], [2.870858, 5.184277, 33.93271], [2.865834, 5.192024, 42.274288], [5.35682, 2.433949, 25.609126], [5.351796, 2.441696, 33.950704], [5.346772, 2.449443, 42.292282], [2.613606, 0.319344, 21.360983], [2.608582, 0.327091, 29.702561], [2.603558, 0.334838, 38.044139], [2.598534, 0.342585, 46.385717], [0.127643, 3.069671, 29.684568], [0.122619, 3.077418, 38.026146], [0.117595, 3.085165, 46.367724]]}, "structure_after_relaxing_A": {"symbols": ["O", "O", "O", "O", "O", "O", "O", "O", "O", "O", "O", "O", "O", "O", "O", "O", "O", "O", "O", "O", "O", "O", "O", "O", "O", "O", "O", "O", "O", "O", "O", "O", "O", "Nb", "Nb", "Nb", "Nb", "Nb", "Nb", "Nb", "Nb", "Nb", "Nb", "Nb", "Na", "Na", "Na", "Na", "Na", "Na", "Na", "Na", "Na", "Na", "Na", "O", "O", "O", "O", "O", "O", "O", "O", "O", "O", "O", "O", "O", "O", "O", "O", "O", "O", "O", "O", "O", "O", "O", "O", "O", "O", "O", "O", "O", "O", "O", "O", "O", "O", "O", "O", "O", "O", "O", "In", "In", "In", "In", "In", "In", "In", "In", "In", "In", "Sc", "Sc", "Sc", "Y", "Y", "Y", "Y", "Y", "Y", "Y", "Y", "Y", "Y", "Y", "Y", "Y"], "cell": [[5.492, 0.0, 0.0], [0.0, 5.492, 0.0], [-0.016328, 0.025178, 48.500792]], "positions": [[1.042655, 1.475975, 47.853347], [1.157296, 1.586219, 7.504039], [1.140815, 1.622323, 15.27457], [3.903296, 1.159781, 8.052807], [3.907606, 1.189836, 15.839623], [1.556417, 4.355472, 47.834927], [1.588704, 4.332219, 7.504039], [1.607838, 4.369861, 15.280657], [4.334704, 3.905781, 8.052807], [4.331383, 3.931536, 15.833845], [0.405237, 0.127443, 1.8814], [0.378825, 0.0788, 9.723029], [0.398999, 0.094857, 17.494858], [2.340867, 2.899949, 1.997147], [2.367175, 2.8248, 9.723029], [2.332648, 2.839452, 17.498631], [1.13336, 1.638126, 4.163243], [1.157296, 1.586219, 11.942019], [1.189632, 1.51012, 19.79344], [3.918063, 1.196467, 3.59276], [3.903296, 1.159781, 11.39325], [3.837458, 1.063832, 19.10158], [1.620861, 4.413781, 4.158825], [1.588704, 4.332219, 11.942019], [1.682257, 4.371027, 19.853164], [4.366309, 3.944842, 3.612783], [4.334704, 3.905781, 11.39325], [4.420597, 3.825731, 19.032589], [5.112364, 5.43727, 5.826529], [5.113175, 5.4132, 13.61224], [3.11156, 2.694723, 5.84359], [3.124825, 2.6672, 13.61224], [3.310184, 2.545027, 21.253224], [-0.077308, -0.073291, 0.019291], [0.0, 5.492, 7.778423], [0.017283, 5.39653, 15.559708], [2.746, 2.746, 7.778423], [2.720119, 2.654135, 15.55634], [0.026718, 5.408624, 3.91109], [0.0, 5.492, 11.667635], [-0.071608, 5.580759, 19.448154], [2.71659, 2.659728, 3.840943], [2.746, 2.746, 11.667635], [2.832313, 2.877065, 19.441502], [2.744606, 5.299872, 2.048653], [2.76363, 5.35405, 9.723029], [2.739942, 5.340273, 17.401014], [5.502909, 2.553994, 2.047757], [5.47437, 2.60805, 9.723029], [5.495855, 2.562955, 17.387484], [2.747952, 0.114111, 5.86872], [2.72837, 0.13795, 13.61224], [-0.012392, 2.836967, 5.862096], [0.01763, 2.88395, 13.61224], [0.085547, 2.999733, 21.444798], [1.200282, 1.596809, 22.749071], [1.075439, 1.667366, 31.119843], [1.069146, 1.670447, 39.464523], [3.908043, 1.109678, 24.063921], [3.813861, 1.098301, 32.492196], [3.814001, 1.105015, 40.850518], [3.743167, 0.795765, 0.175253], [1.915117, 4.547006, 23.01813], [1.665579, 4.413066, 31.143076], [1.660137, 4.415977, 39.487525], [4.459006, 3.843958, 24.161923], [4.404001, 3.844002, 32.515429], [4.391406, 3.851046, 40.874154], [4.688386, 3.64044, 0.18815], [0.793787, 0.355709, 25.577701], [0.753976, 0.34911, 33.899793], [0.759384, 0.346563, 42.250465], [2.011951, 3.084979, 25.629002], [1.990859, 3.087171, 33.958956], [1.974354, 3.081935, 42.313871], [1.108443, 1.68638, 28.241491], [1.088115, 1.699257, 36.577551], [1.086269, 1.664369, 44.973995], [3.813758, 1.120797, 26.973834], [3.789213, 1.11096, 35.37385], [3.799812, 1.095667, 43.734179], [1.677404, 4.385366, 28.28331], [1.685203, 4.408155, 36.603], [1.683279, 4.37988, 44.984888], [4.392465, 3.827395, 27.042262], [4.386301, 3.819857, 35.399298], [4.372973, 3.808152, 43.764958], [4.883778, 5.309842, 21.290744], [4.721992, 5.164313, 29.733209], [4.720439, 5.170005, 38.077056], [4.795546, 5.189077, 46.450996], [3.497143, 2.420257, 29.669888], [3.483557, 2.431944, 38.017893], [3.425107, 2.437803, 46.346958], [0.100536, 5.468315, 23.501205], [-0.00628, 5.501684, 31.817636], [-0.010425, 5.503238, 40.163627], [2.726666, 2.743432, 23.544607], [2.73972, 2.755684, 31.817636], [2.731338, 2.756962, 40.164701], [2.795117, 2.719394, -0.04859], [0.002206, 5.504004, 27.640558], [-0.008792, 5.505557, 35.988425], [0.014553, 5.479565, 44.329617], [2.753254, 2.759823, 27.644194], [2.737208, 2.759557, 35.988425], [2.706577, 2.734302, 44.337356], [2.910607, 5.185845, 25.508968], [2.870858, 5.184277, 33.93271], [2.877941, 5.175692, 42.28944], [5.366134, 2.437989, 25.608577], [5.351796, 2.441696, 33.950704], [5.330966, 2.433818, 42.305521], [2.626221, 0.358956, 21.460082], [2.604218, 0.3264, 29.701367], [2.603558, 0.334838, 38.044139], [2.625714, 0.293367, 46.441246], [0.137251, 3.073757, 29.679378], [0.122619, 3.077418, 38.026146], [0.087738, 3.031188, 46.43461]]}}, "run_times": ["r²SCAN relaxation of a strained layer in the DFT code, 4 runs (20 atoms): 21 to 124 s each on 16 vCPUs (AMD EPYC, Intel Xeon).", "r²SCAN bands and permittivity of a strained layer in the DFT code, 2 runs (20 atoms): 62 to 195 s each on 16 vCPUs (AMD EPYC, Intel Xeon).", "r²SCAN, HSE06, dielectric-dependent hybrid and spin–orbit levels of a strained layer in the DFT code, 2 runs (20 atoms): 107 to 311 s each on 16 vCPUs (AMD EPYC, Intel Xeon).", "r²SCAN relaxation of the superlattice (120 atoms): 230 s on 16 vCPUs (AMD EPYC)."]}